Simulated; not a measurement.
{"formula": "Rh4AgGa5", "space_group": "P4/mmm", "property": "plasma frequency and Fermi velocity", "method": {"name": "r²SCAN", "program": "The DFT code and BoltzTraP2 26.3.1", "known_error": "In our tests on 28 metals, its plasma frequencies missed the measured ones by 13% in the median and were mostly too high, most of all in the magnets Fe and FeSn, at 1.7 and 2.6 times the measured."}, "notes": ["BoltzTraP2 interpolated the bands from 952 irreducible k-points. The sums over the Fermi surface are at 300 K, without spin–orbit coupling. The plasma frequency is Drude's, unscreened. All electrons are taken to have one mean free path λ, which isn't calculated. Correlations that make electrons heavier are left out."], "structure": {"cell": {"a": 2.997, "c": 15.825}, "sites": [["Rh", "2g", 0, 0, 0.213], ["Rh", "2g", 0, 0, 0.405], ["Ag", "1a", 0, 0, 0], ["Ga", "1d", 0.5, 0.5, 0.5], ["Ga", "2h", 0.5, 0.5, 0.1181], ["Ga", "2h", 0.5, 0.5, 0.3087]], "relaxed_in": "r²SCAN", "starting_structure": "a calculated one from the Alexandria database"}, "values": {"plasma_frequency_eV": 3.89, "rms_fermi_velocity_1e5_m_per_s": 4.81, "resistivity_times_mean_free_path_1e-16_ohm_m2": 18.3, "lowest_plasma_frequency_eV": 3.79, "highest_plasma_frequency_eV": 3.94, "resistivity_times_mean_free_path_along_best_axis_1e-16_ohm_m2": 17.6, "resistivity_times_mean_free_path_along_worst_axis_1e-16_ohm_m2": 19.8}, "ground_state": {"method": "r²SCAN", "program": "dft", "energy_above_hull_meV_per_atom": 76, "magnetic_order": "none"}, "notes_on_the_results": {"notes": ["The plasma frequency is 3.94 eV in the ab plane and 3.79 along c, with a root mean square of 3.89. On their own k-mesh, these sums have 0.36 states per eV and atom at the Fermi level.", "The resistivity times λ is 17.6 × 10⁻¹⁶ Ω m² in the ab plane and 19.8 along c, with a harmonic mean of 18.3."]}, "run_times": {"this_property": ["r²SCAN single point with band energies (10 atoms, 324 k-points, bands at 63 k-points): 14 s on 4 vCPUs (AMD EPYC).", "r²SCAN single point with band energies, 6 runs (10 atoms, 324 k-points): from 10 s (bands at 156 k-points) to 22 s (bands at 952 k-points) on 16 vCPUs, summing to 96 s.", "BoltzTraP2, band interpolation and Boltzmann transport, 4 runs (10 atoms, 9 bands): from 6 s (63 irreducible k-points) to 10 s (952 irreducible k-points) on 4 vCPUs (Intel Xeon), summing to 31 s.", "Together these used 29 vCPU-minutes."]}}